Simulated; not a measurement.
{"film": "HfSi", "face": "HfSi(210)", "precursor": "HfF4", "co_reactants": ["SiCl4", "H2"], "about": "A calculated cycle of thermal atomic layer deposition (ALD), in growth on one face of the film itself, so it says nothing of nucleation on another material. Its values are calculated, and use a measurement only where they say so. The precursor and the process may never have been tried, and volatility wasn't calculated. * marks an adsorbed species, (g) a gas and (s) a solid. Formulas show which atoms are joined, and no multiple bonds.", "caveat": "In rev-vdW-DF2's tests of this slab with Cl, CO and an adatom, a finer k-mesh than the energies' moved an energy of adsorption by up to 0.004 eV (0.2%), a wider cell (where the site was the same) by 0.009 eV (0.5%), and more held layers by 0.07 eV (4.1%), where the percentages are of those energies' mean size.", "series": ["Thermal ALD on HfSi(210) with SiCl4 and then H2, in which the metal's precursor changes", "Thermal ALD on HfSi(210) from HfF4, in which the co-reactant changes", "Thermal ALD from HfF4 and SiCl4 and then H2, in which the film or its face changes"], "conditions": "HfF4 at 10 Pa for 2 s, then SiCl4 at 100 Pa for 10 s, then H2 at 100 Pa for 10 s, each followed by 5 s in vacuum. Single HfF4 units are in equilibrium with larger molecules, which are taken to land as such units with no barrier.", "method": {"slab": "The slab was cut from the crystal at rev-vdW-DF2's lattice (a = 6.878, b = 3.778, c = 5.234 Å), and is 6.0 Å thick, with its lowest 42% of atoms held and Si outermost. In rev-vdW-DF2 it had the lowest surface energy of 39 endings of 9 low-index faces that aren't polar, each in its smallest cell, at chemical potentials midway between those of the film's equilibria with its two neighbouring solids.", "dft": "Plane-wave PAW DFT in our DFT code. Each adsorbed fragment and each step was calculated alone on a slab about 11 to 14 Å wide. Learned potentials proposed poses and paths, and rev-vdW-DF2 gave the structures and the adsorbates' harmonic vibrations. r²SCAN+rVV10, optB88-vdW and RPBE are single points on those. optB88-vdW is close kin to rev-vdW-DF2, so their agreement shows little. RPBE has no dispersion, and can leave a molecule unbound on those structures, which acts as a false barrier to its landing, so its kinetics means little for bulky precursors.", "network": "The steps were listed by rule: the loss of each ligand, the scissions of small fragments, chosen transfers of H and of ligands, and the ways to volatile products. A step outside that list may be faster. A metal complex or silane that any of our cycles doses is taken only in the pose in which it lands, even where a step makes it on the face. Some have a form that is lower by 0.2 to about 2 eV, so such a step can be far too slow.", "rates": "Harmonic transition-state theory, on the adsorbates' own modes less a saddle's lowest, with those under 50 cm⁻¹ raised to that, and ideal gases with their full entropy. There's no tunnelling, and equivalent paths count once. Diffusion and a molecule's landing in its adsorbed state are assumed to have no barrier. An atom joins or leaves a solid, with no barrier, as a bare adatom. On a flat face a lone one usually lies well above the solid, so the last ligand may leave more easily at a real step or island. A metal atom can also do so with one of the face's O, as at a kink, and in a further run with one halogen. Either can give etching, which may or may not be real. Where DFT's layers of a compound film's own elements, or of Al or Zn, gather into islands, atoms also pass straight between those and the solids, which can speed etching as well as growth, though a step's values are a lone adatom's. Other atoms first have to leave theirs.", "simulation": "Our own mean-field rate equations, with 15 sites a nm² and nothing fitted to measurements, ran from the clean face for up to 100 cycles. Residues can go on building up for thousands, so even a growth that isn't marked as still changing may later fall, or stop. By-products never return, one with a metal, Si or B but no C or H leaves no faster than its vapour pressure in that functional allows (where it isn't also a reactant, and the calculated solids and 100 Pa of O2 can make it up; RPBE's is often many powers of ten above the others', and can give false etching), and the face keeps its structure. In a cycle, residues stay on top and block the face, and a solid that their chemical potentials favour is only noted. The precursor was also run by itself, on the steps that all its cycles on this face share, and once more with its metal's carbides, nitrides, oxides and phosphides free to grow and one atomic layer of the film within reach. Any carbon of its own can also become graphite, with no barrier, in a third such run, and in no other. In those three its own O, and its N except on a nitride, are crowded as its other fragments are. No other solid has a surface of its own, so the model can miss the growth of an oxide that ends a real window. The cycles ended sooner only where they repeated exactly, or were very slow to integrate. Any others are marked as still changing if their deposit varied by over 5% plus 0.005 atoms a nm² in the last 30, unless they swing. A swing's mean can depend on the time steps. The metal and each calculated compound of the film's two elements can grow, with no barrier to nucleation or to mixing, though a bare metal atom reaches a compound only through its pure solid, and one atomic layer of the earlier film can react in each cycle, or in the whole of a reactant's run by itself. Many windows rest on that depth. Si or B that nothing takes up stays adsorbed, so its dose limits itself by assumption. Bare foreign adatoms that are under 1e-20 a site name no solid, unless the face also holds islands of them, or bare carbon chains.", "crowding": "A fragment's binding weakens as in DFT's layers of it, or of one with the same two or more atoms other than H, and steeply beyond the densest, which a small cell can make too sharp for a large ligand. Any other, and NH3, is raised by the layer's spreading pressure times its van der Waals footprint, and if it's volatile by at most its binding. Any attraction in DFT's layers is left out, unless single atoms gather into islands. A gas with a calculated vapour pressure counts as volatile above 1e-4 Pa, a sharp switch that can itself start or stop the growth. Only this cycle's own layers lend their curves, so another cycle on this face may crowd the same fragment differently. A molecule that may lie on top of the layer takes almost no room, so one that evaporates slowly can pile up past a layer. A metal complex's saddle is raised as its reactants are, and any other by the mean of its two sides. There are no hydrogen bonds between unlike species, so NH3 and H2O are hindered too much. In 5678 of our rev-vdW-DF2 calculations of a fragment or a saddle in a layer of another, made after this rule was chosen, the mean rise was 0.52 eV, and 0.80 eV by this rule, whose mean error was 0.50 eV (77% of the rises' mean size). 40% of those layers were of O, CO, Cl or F, and 75% on pure metals. A full layer can jam, since a step's products need their whole size in it, which can give a false lack of growth. Growth can be very sensitive to those sizes: making one residue 7% smaller cut one cycle's a hundredfold, and giving fragments that differ only in H their own sizes, in place of one, moved some onsets by over 200 K, in several functionals alike. The model also assumes that H crowds only H, that bare metal atoms crowd only each other, that a co-reactant's own O, N, halogen, Si, B, Al or Zn species crowd only each other (but for O beside a halide or oxide precursor), and that all the rest crowd each other. In DFT's layers those groups do crowd each other. The assumption stands in for a real layer's defects and for reactions on top of it, so the groups' amounts can add up to more than a real face holds. One further run has a single group."}, "checks_against_measurements": ["This model missed our pass mark against published processes (70% of each outcome right, and temperatures within 50 K, better than guessing their median and 75% in order). So did an earlier version, whose cases guided its changes. It ran at its own doses, on flat faces, and is fitted to no case, but wasn't built blind to any. Growth counted, self-limited or not, at any temperature that the paper tried, unless one foreign solid stayed favoured. The figures are rev-vdW-DF2's. Its new cases are too few for a pass. Of 6 processes that grew the metal, it grew it in 3, but all of those are just old cases with one more dose. In 6 that grew an oxide or a nitride, it grew no metal, but nothing else either. For 7 precursors, its temperatures of decomposition were a mean 219 K from the published ones (42% of the absolute temperature; +162 K with its sign), or 120 K (23%; +40 K) if their carbon can become graphite, against 85 K for guessing their median. Many of the published ones are only upper bounds, and one is disputed. On the old cases, which are no test of the changes, it grew the metal in 19 of the 24 that did (RPBE in 4, and rev-vdW-DF2 in 2 if every adsorbate crowds every other), and wrongly in 3 of the 11 that didn't. It was off by 78 K (16%; +58 K) in 18 lowest reported temperatures of growth, against 47 K for guessing, and by 267 K (50%; +255 K) in 8 of decomposition, or 126 K (24%; +37 K) with graphite, against 86 K. Temperatures outside 50 to 650 °C count as those ends, and without graphite 9 of the 15 precursors didn't decompose below 650 °C. Most of the processes that grew the metal burn the ligands of Ru, Rh or Ir, and none confirms the model's growth from a chloride, or of a silicide or an aluminide.", "The model also missed our pass mark on published processes for Co, Cu, Ni, Pt, W and four nitrides, with no silicide or aluminide among them. They were listed beforehand, but the model was then changed after runs on closely related cycles, and a few weren't calculated. In rev-vdW-DF2 it grew the metal in 13 of 15 that did (7 if every adsorbate crowds every other, and 4 in RPBE), though two of those were only a Cu precursor's own decomposition. The count stayed at 13 until more of nitrogen's steps were added, which made it 14, but that came after these results had been seen, so the gain is no test. It grew the metal in just 2 of 12 more that had been set aside as poorer tests. It grew a conducting nitride in 2 of 10 that did, and only from 450 °C. Of 28 that gave an oxide, another nitride or nothing, it wrongly grew the conductor in 11 (4 with that crowding), and nothing in 14. With O₂ or O₃ as the only co-reactant, all 12 processes of Co, Cu, Ni and W really gave oxides, but it gave the metal in 7. It was off by a mean 122 K (23% of the absolute temperature; +89 K with its sign) in 11 lowest reported temperatures of growth, most of all on the nitrides, against 79 K for guessing their median. In 11 temperatures of decomposition, many only bounds and none on Cu or Ni, it was off by 264 K (51%; +264 K), or 135 K (26%; +84 K) with graphite, against 66 K. Those figures count as 650 °C the 2 that didn't grow below that, and the 7 that didn't decompose (1 with graphite).", "Against the tabulated enthalpies of 26 whole reactions of 12 precursors (halides, carbonyls and RuO₄), for each molecule of precursor, the mean absolute error was 1.57 eV (47% of the mean size) in rev-vdW-DF2, 1.59 (47%) in r²SCAN+rVV10, 1.94 (57%) in optB88-vdW and 1.76 (52%) in RPBE. Every one was too far uphill in every method, so the methods' spread doesn't show this error. VASP repeated three of them in all but RPBE, and was a further 0.05 to 0.36 eV uphill (2% to 13% of the error). In rev-vdW-DF2, 93 differences between them of over 0.3 eV (5.1 on average) were 15% off, and 95% had the right sign. So rev-vdW-DF2 missed our pass mark (0.5 eV and 15%). For 3 that burn two precursors' ligands, the mean absolute error was 5.53 eV (8.9% of the mean size) in rev-vdW-DF2, 4.46 (7.1%) in r²SCAN+rVV10, 5.67 (9.1%) in optB88-vdW and 4.88 (7.8%) in RPBE. So rev-vdW-DF2 missed our pass mark (the same).", "Against 15 barriers of small molecules on Ru, Rh, Ir and NiAl, derived from measurements (three are those of functionals that match molecular beams, one of them RPBE), the mean absolute error was 0.41 eV (46% of the mean size) in rev-vdW-DF2, 0.50 (55%) in r²SCAN+rVV10, 0.35 (39%) in optB88-vdW and 0.16 (18%) in RPBE. On average rev-vdW-DF2 put the 7 from the gas 0.56 eV (77%) too low, the 5 splittings on the surface 0.29 eV (31%) too low and the 3 recombinations 0.28 eV (22%) too high. In rev-vdW-DF2, 29 differences between them of over 0.2 eV (0.87 on average) were 58% off, and 86% had the right sign. So rev-vdW-DF2 missed our pass mark (0.2 eV and 25%, with differences under 50% off and 85% right in sign). RPBE met it. Trends between faces are barely tested. No measured case had a halogen, a precursor or a large ligand, or was on Mo or a silicide.", "Against 9 binding energies of H, O and small molecules on Ru, Rh and Ir, derived from measurements, the mean absolute error was 0.33 eV (29% of the mean size) in rev-vdW-DF2, 0.49 (43%) in r²SCAN+rVV10, 0.33 (29%) in optB88-vdW and 0.29 (25%) in RPBE. In rev-vdW-DF2, all of them were too strong. RPBE's error is mostly that of NH₃ and two alkanes, which it binds too weakly or not at all. In rev-vdW-DF2, 7 differences between them of over 0.2 eV (0.61 on average) were 25% off, and 100% had the right sign. So rev-vdW-DF2 missed our pass mark (0.2 eV and 25%, with differences under 50% off and 85% right in sign). Trends between faces are barely tested. No measured case had a halogen, a precursor or a large ligand, or was on Mo or a compound."], "this_network": {"fragments": 48, "steps": {"with a saddle": 62, "with no saddle on their lowest proposed path": 1, "with an estimated top": 1, "dropped, since a fragment of theirs falls apart by itself": 3, "left out for want of a value": 2}, "layers": 9, "left_out": ["SiF* + H* → HF* + Si*", "SiCl* + H* → HCl* + Si*"]}, "how_steps_are_given": "Each functional's list is the reaction energy and the barrier (electronic, in eV), and log10 of the rate constant per second at 200, 300 and 400 °C. All are for the bare face, and count from reactants that lie apart, so crowding changes them. A rate is the constant times each reactant's coverage, and a landing's is for one site at its dose's pressure. The bonds and the prefactor are rev-vdW-DF2's, and the prefactor goes with the electronic barrier at 300 °C. The lists of fastest steps rank only scissions, chosen transfers and desorption, and not additions or most other reverse steps, which may be faster.", "cycle": {"simulation": "rev-vdW-DF2's at 400 °C", "outcome": "no growth of HfSi", "route": "A closed route for one unit of film, which doesn't run at any useful rate. It's pieced together from the commonest steps in any of that simulation's cycles, with a preference for taking up a co-reactant and for ordinary by-products.", "net": {"reaction": "HfF4(g) + 3 SiCl4(g) + 6 H2(g) → HfSi(s) + 2 SiF2(g) + 12 HCl(g)", "electronic energy, and free energy at 200, 300 and 400 °C with each gas at 1 bar, in eV": {"rev-vdW-DF2": [11.84, 8.56, 7.88, 7.22], "r²SCAN+rVV10": [12.92, 9.64, 8.96, 8.29], "optB88-vdW": [12.45, 9.16, 8.49, 7.82], "RPBE": [11.36, 8.07, 7.39, 6.73]}, "agreement": "The functionals agree on the sign at 300 °C, where they differ by up to 1.57 eV, or 19% of its mean size."}, "doses": [{"dose": "HfF4", "sum": "2 HfF4(g) + 2 Si* → 2 HfF2* + 2 SiF2(g)", "steps": [{"step": "HfF4(g) → HfF4*", "times": "2", "rev-vdW-DF2": [-2.27, 0.0, 3.7, 3.7, 3.6], "r²SCAN+rVV10": [-2.7, 0.0, 3.3, 3.6, 3.6], "optB88-vdW": [-2.35, 0.0, 3.7, 3.7, 3.6], "RPBE": [-1.07, 0.0, 3.7, 3.7, 3.6]}, {"step": "HfF4* + Si* → HfF3* + SiF*", "times": "2", "note": "Its top is the highest of several saddles.", "rev-vdW-DF2": [1.04, 1.21, 0.1, 2.4, 3.9], "r²SCAN+rVV10": [1.27, 1.36, -1.4, 1.1, 2.9], "optB88-vdW": [1.01, 1.17, 0.6, 2.8, 4.3], "RPBE": [0.91, 1.0, 2.3, 4.2, 5.5], "bonds_at_the_saddle": "Hf–F 3.51 Å, F–Si 1.68 Å", "log10_prefactor": 13.0}, {"step": "HfF3* → HfF2* + F*", "times": "2", "rev-vdW-DF2": [0.71, 1.2, 0.0, 2.2, 3.8], "r²SCAN+rVV10": [0.85, 1.37, -1.8, 0.7, 2.5], "optB88-vdW": [0.7, 1.14, 0.6, 2.7, 4.2], "RPBE": [0.82, 1.15, 0.5, 2.7, 4.2], "bonds_at_the_saddle": "Hf–F 2.77 Å", "log10_prefactor": 12.8}, {"step": "SiF* + F* → SiF2*", "times": "2", "rev-vdW-DF2": [0.02, 0.29, 9.5, 10.1, 10.5], "r²SCAN+rVV10": [-0.12, 0.2, 10.5, 10.9, 11.2], "optB88-vdW": [0.08, 0.34, 8.9, 9.6, 10.1], "RPBE": [0.0, 0.23, 10.1, 10.6, 10.9], "bonds_at_the_saddle": "Si–F 2.41 Å", "log10_prefactor": 12.6}, {"step": "SiF2* → SiF2(g)", "times": "2", "rev-vdW-DF2": [1.9, 1.9, -2.4, 0.9, 3.2], "r²SCAN+rVV10": [2.23, 2.23, -5.9, -2.0, 0.8], "optB88-vdW": [1.88, 1.88, -2.1, 1.2, 3.4], "RPBE": [1.36, 1.36, 3.4, 5.7, 7.3], "log10_prefactor": 17.7}]}, {"dose": "SiCl4", "sum": "2 HfF2* + 3 SiCl4(g) → HfSi(s) + HfF4(g) + 12 Cl* + 2 Si*", "steps": [{"step": "SiCl4(g) → SiCl4*", "times": "3", "rev-vdW-DF2": [-0.64, 0.0, 4.8, 4.8, 4.7], "r²SCAN+rVV10": [-0.68, 0.0, 4.8, 4.8, 4.7], "optB88-vdW": [-0.73, 0.0, 4.8, 4.8, 4.7], "RPBE": [0.19, 0.19, -0.7, -0.1, 0.4]}, {"step": "SiCl4* → SiCl3* + Cl*", "times": "3", "rev-vdW-DF2": [-2.24, 0.23, 10.1, 10.5, 10.8], "r²SCAN+rVV10": [-2.12, 0.33, 9.1, 9.7, 10.1], "optB88-vdW": [-2.25, 0.26, 9.8, 10.3, 10.6], "RPBE": [-1.84, 0.45, 7.8, 8.6, 9.1], "bonds_at_the_saddle": "Si–Cl 2.08 Å", "log10_prefactor": 12.5}, {"step": "SiCl3* → SiCl2* + Cl*", "times": "3", "rev-vdW-DF2": [-0.35, 0.08, 12.0, 12.1, 12.2], "r²SCAN+rVV10": [-0.3, 0.12, 11.6, 11.8, 12.0], "optB88-vdW": [-0.35, 0.07, 12.1, 12.2, 12.3], "RPBE": [-0.27, 0.07, 12.1, 12.3, 12.3], "bonds_at_the_saddle": "Si–Cl 2.87 Å", "log10_prefactor": 12.8}, {"step": "SiCl2* → SiCl* + Cl*", "times": "3", "rev-vdW-DF2": [-0.29, 0.1, 11.8, 12.0, 12.1], "r²SCAN+rVV10": [-0.3, 0.17, 11.0, 11.3, 11.5], "optB88-vdW": [-0.36, 0.06, 12.1, 12.3, 12.4], "RPBE": [-0.42, 0.11, 11.7, 11.9, 12.0], "bonds_at_the_saddle": "Si–Cl 2.88 Å", "log10_prefactor": 12.8}, {"step": "HfF2* → HfF* + F*", "rev-vdW-DF2": [0.95, 1.61, -3.4, -0.4, 1.7], "r²SCAN+rVV10": [1.14, 1.83, -5.8, -2.4, 0.0], "optB88-vdW": [0.95, 1.63, -3.6, -0.5, 1.6], "RPBE": [0.63, 1.42, -1.3, 1.3, 3.1], "bonds_at_the_saddle": "Hf–F 4.15 Å", "log10_prefactor": 13.8}, {"step": "SiCl* → Cl* + Si*", "times": "3", "rev-vdW-DF2": [-0.46, 0.15, 11.3, 11.6, 11.8], "r²SCAN+rVV10": [-0.58, 0.17, 11.1, 11.4, 11.6], "optB88-vdW": [-0.44, 0.18, 11.0, 11.3, 11.5], "RPBE": [-0.55, 0.18, 10.9, 11.3, 11.5], "bonds_at_the_saddle": "Si–Cl 2.59 Å", "log10_prefactor": 12.9}, {"step": "HfF* → Hf* + F*", "rev-vdW-DF2": [0.95, 1.52, -4.0, -1.2, 0.8], "r²SCAN+rVV10": [1.1, 1.58, -4.7, -1.7, 0.3], "optB88-vdW": [0.92, 1.44, -3.3, -0.6, 1.3], "RPBE": [1.08, 1.61, -5.0, -2.0, 0.1], "bonds_at_the_saddle": "Hf–F 2.92 Å", "log10_prefactor": 12.1}, {"step": "HfF2* + F* → HfF3*", "rev-vdW-DF2": [-0.71, 0.49, 7.7, 8.6, 9.3], "r²SCAN+rVV10": [-0.85, 0.52, 7.4, 8.4, 9.1], "optB88-vdW": [-0.7, 0.44, 8.2, 9.1, 9.6], "RPBE": [-0.82, 0.32, 9.5, 10.1, 10.5], "bonds_at_the_saddle": "Hf–F 2.77 Å", "log10_prefactor": 13.0}, {"step": "HfF3* + F* → HfF4*", "rev-vdW-DF2": [-0.42, 0.39, 8.3, 9.1, 9.6], "r²SCAN+rVV10": [-0.54, 0.39, 8.4, 9.1, 9.6], "optB88-vdW": [-0.43, 0.39, 8.3, 9.1, 9.6], "RPBE": [-0.16, 0.31, 9.2, 9.8, 10.2], "bonds_at_the_saddle": "Hf–F 3.46 Å", "log10_prefactor": 12.5}, {"step": "HfF4* → HfF4(g)", "rev-vdW-DF2": [2.27, 2.27, -6.0, -2.0, 0.8], "r²SCAN+rVV10": [2.7, 2.7, -10.7, -5.8, -2.5], "optB88-vdW": [2.35, 2.35, -6.9, -2.7, 0.2], "RPBE": [1.07, 1.07, 6.8, 8.6, 9.8], "log10_prefactor": 17.9}, {"step": "Hf* → Hf(s)", "reaction_energy_eV": {"rev-vdW-DF2": -1.46, "r²SCAN+rVV10": -1.71, "optB88-vdW": -1.49, "RPBE": -1.51}}, {"step": "Hf(s) + Si* → HfSi(s)", "reaction_energy_eV": {"rev-vdW-DF2": -1.74, "r²SCAN+rVV10": -1.95, "optB88-vdW": -1.7, "RPBE": -1.73}}]}, {"dose": "H2", "sum": "6 H2(g) + 12 Cl* → 12 HCl(g)", "steps": [{"step": "H2(g) → H2*", "times": "6", "rev-vdW-DF2": [-0.38, 0.0, 5.8, 5.7, 5.7], "r²SCAN+rVV10": [-0.44, 0.0, 5.8, 5.7, 5.7], "optB88-vdW": [-0.37, 0.0, 5.8, 5.7, 5.7], "RPBE": [-0.18, 0.0, 5.5, 5.4, 5.4]}, {"step": "H2* → 2 H*", "times": "6", "rev-vdW-DF2": [-0.09, 0.58, 7.4, 8.3, 8.9], "r²SCAN+rVV10": [-0.1, 0.61, 7.2, 8.1, 8.7], "optB88-vdW": [-0.05, 0.62, 7.1, 8.0, 8.7], "RPBE": [0.03, 0.65, 6.7, 7.7, 8.4], "bonds_at_the_saddle": "H–H 1.29 Å", "log10_prefactor": 13.4}, {"step": "Cl* + H* → HCl(g)", "times": "12", "note": "No minimum was found for HCl*, whose pieces stand for it.", "rev-vdW-DF2": [1.99, 1.99, -5.9, -2.2, 0.3], "r²SCAN+rVV10": [2.1, 2.1, -7.0, -3.1, -0.4], "optB88-vdW": [2.07, 2.07, -6.7, -2.9, -0.2], "RPBE": [1.53, 1.53, -0.9, 1.9, 3.8], "log10_prefactor": 15.3}]}]}, "competing_reactions": {"fastest_steps_of_each_reactant_and_ligand": {"HfF4*": [{"step": "HfF4* → HfF3* + F*", "rev-vdW-DF2": [0.42, 0.82, 4.8, 6.3, 7.4], "r²SCAN+rVV10": [0.54, 0.93, 3.5, 5.3, 6.5], "optB88-vdW": [0.43, 0.82, 4.7, 6.3, 7.3], "RPBE": [0.16, 0.47, 8.5, 9.3, 10.0], "bonds_at_the_saddle": "Hf–F 3.46 Å", "log10_prefactor": 13.5}, {"step": "HfF4* + Si* → HfF3* + SiF*", "values": "as above"}, {"step": "HfF4* → HfF4(g)", "values": "as above"}], "SiCl4*": [{"step": "SiCl4* → SiCl4(g)", "rev-vdW-DF2": [0.64, 0.64, 9.6, 10.6, 11.3], "r²SCAN+rVV10": [0.68, 0.68, 9.2, 10.3, 11.0], "optB88-vdW": [0.73, 0.73, 8.7, 9.8, 10.6], "RPBE": [-0.19, 0.0, 13.0, 13.1, 13.1], "log10_prefactor": 16.2}, {"step": "SiCl4* → SiCl3* + Cl*", "values": "as above"}], "H2*": [{"step": "H2* → H2(g)", "rev-vdW-DF2": [0.38, 0.38, 11.0, 11.6, 11.9], "r²SCAN+rVV10": [0.44, 0.44, 10.4, 11.1, 11.5], "optB88-vdW": [0.37, 0.37, 11.2, 11.7, 12.1], "RPBE": [0.18, 0.18, 13.0, 13.1, 13.1], "log10_prefactor": 14.9}, {"step": "H2* → 2 H*", "values": "as above"}, {"step": "H2* + F* → HF* + H*", "rev-vdW-DF2": [1.28, 1.62, -4.4, -1.5, 0.5], "r²SCAN+rVV10": [1.27, 1.67, -5.0, -2.0, 0.1], "optB88-vdW": [1.4, 1.72, -5.5, -2.4, -0.3], "RPBE": [1.32, 1.71, -5.4, -2.3, -0.2], "bonds_at_the_saddle": "H–H 1.35 Å, H–F 1.04 Å", "log10_prefactor": 12.7}]}, "the_precursor_alone": {"about": "One dose and purge of the precursor on the clean face at 400 °C, in rev-vdW-DF2's simulation.", "gases_given_off_less_taken_up_per_nm2": {}, "left_on_each_nm2": {"Si*": 0.06}}, "by_thermodynamics": {"about": "Each reactant's most favourable overall reaction by itself or with the film, whatever its rate, among the calculated solids and this network's gases, by rev-vdW-DF2's free energy at 300 °C.", "HfF4": {"reaction": "HfF4(g) → HfF4(s)", "electronic energy, and free energy at 200, 300 and 400 °C with each gas at 1 bar, in eV": {"rev-vdW-DF2": [-1.99, -0.91, -0.7, -0.5], "r²SCAN+rVV10": [-2.72, -1.64, -1.43, -1.23], "optB88-vdW": [-2.29, -1.21, -1.0, -0.8], "RPBE": [-0.54, 0.53, 0.74, 0.95]}, "agreement": "The functionals disagree on the sign at 300 °C, where they differ by up to 2.17 eV, or 224% of its mean size."}, "SiCl4": {"reaction": "3 HfSi(s) + SiCl4(g) → 2 HfSi2(s) + HfCl4(g)", "electronic energy, and free energy at 200, 300 and 400 °C with each gas at 1 bar, in eV": {"rev-vdW-DF2": [-1.18, -1.35, -1.38, -1.42], "r²SCAN+rVV10": [-0.95, -1.13, -1.16, -1.19], "optB88-vdW": [-1.26, -1.44, -1.47, -1.5], "RPBE": [-1.27, -1.44, -1.47, -1.51]}, "agreement": "The functionals agree on the sign at 300 °C, where they differ by up to 0.31 eV, or 23% of its mean size."}, "H2": "none"}, "decomposition_in_the_gas": {"method": "Single points in Gaussian bases in our DFT code, on PBE0-D3(BJ) structures, for the single steps that a search with the learned potential OrbMol-v2 found likeliest. Saddles have transition-state theory's rates, and bonds that break without one a ceiling, from rejoining at every collision. The rates are for 10 Pa of the vapour in 100 Pa of N2, and are forward ones alone, so less is lost where the products rejoin. Surfaces, chains and routes of several steps aren't counted, and can be far faster. Against 5 measured rates of silanes' and aluminium alkyls' eliminations at high pressure, the rates were off by a mean factor of 18.1 in ωB97M-V, 19.8 in PBE0-D3(BJ) and 86.0 in r²SCAN-D4. As free-energy barriers, in ωB97M-V, 8 differences between them of over 0.2 eV (0.68 on average) were 29% off, and 100% had the right sign. So ωB97M-V missed our pass mark (tenfold, with differences under 50% off and 85% right in sign). No transition metal's rate was checked, nor the slowing at low pressure. These rates aren't in the simulation.", "HfF4": {"fastest_at_400_°C": "HfF4 → HfF3 + F", "doubts": ["Some of these results are doubtful; see the notes after them."], "log10 of a ceiling on the calculated channels' forward rate per second at 200, 300 and 400 °C": {"ωB97M-V": [-55.9, -43.1, -34.3], "PBE0-D3(BJ)": [-54.0, -41.6, -33.0], "r²SCAN-D4": [-55.5, -42.9, -34.1], "ωB97M(2)": [-55.4, -42.7, -33.9], "CCSD(T)": [-57.0, -43.9, -35.0]}, "notes_on_the_results": {"doubts": ["The splitting of Hf2F8 isn't counted as decomposition. In ωB97M-V, 4.24% of the formula units in 10 Pa are single HfF4 at 100 °C, and 100% at 400 °C. The total lacks their reactions with each other, and the oligomers' own channels."]}}, "SiCl4": {"fastest_at_400_°C": "SiCl4 → SiCl3 + Cl", "log10 of a ceiling on the calculated channels' forward rate per second at 200, 300 and 400 °C": {"ωB97M-V": [-33.7, -25.2, -19.3], "PBE0-D3(BJ)": [-31.8, -23.6, -18.0], "r²SCAN-D4": [-31.6, -23.5, -17.9], "ωB97M(2)": [-33.3, -24.9, -19.1], "CCSD(T)": [-32.7, -24.4, -18.6]}}, "H2": {"fastest_at_400_°C": "H2 → 2 H", "log10 of a ceiling on the calculated channels' forward rate per second at 200, 300 and 400 °C": {"ωB97M-V": [-39.8, -31.6, -25.8], "PBE0-D3(BJ)": [-38.0, -30.1, -24.5], "r²SCAN-D4": [-39.4, -31.3, -25.6], "ωB97M(2)": [-39.8, -31.6, -25.8], "CCSD(T)": [-40.2, -31.9, -26.1]}}}}, "simulated_growth": {"about": "Simulated every 25 °C. Growth is the metal's atoms a nm² in the last cycle, and counts from 0.15. It's unlimited, as in chemical vapour deposition, if it's over 30 or if a dose of the precursor by itself still deposits over a quarter as much after 200 to 1,900 s of it, on the shared steps, which lack any traps or routes that this cycle's add. That deposit may then still be changing, by tenfold or more. What one reactant deposits otherwise is named at about that share, and etching is a net loss of the metal. Such rates assume an endless supply of gas. Self-limited growth needn't be saturated, since the cycle may clear the residues that stop a reactant by itself. A window is where growth is self-limited, the metal's share of the deposit is within 9 at.% of the film's, the precursor doesn't go on depositing with its residues, and no foreign solid is named. One is named only if it's favoured at the end of every dose (in unlimited growth, of the precursor's), among the elements and the incomplete set of compounds, nearly all binary, that were calculated. The face also has to hold over one atom a nm² of each of its foreign elements, even if only in whole ligands, so a solid may be favoured within a window too. Of several, the one that gains most for each of its atoms is named, though another may be more stable. All four functionals put every checked deposition from a halide, a carbonyl or RuO4 too far uphill, by about half of its enthalpy's mean size, so a lack of growth, or etching, may be false even where they agree.", "doubt": "In rev-vdW-DF2 HfF4's dose is over 10,000 times its vapour pressure at 50 to 225 °C, so it would probably just condense there. The model doesn't let it, so any growth there may be false.", "rev-vdW-DF2": {"outcomes": {"50 °C": "no growth of HfSi, with solid HfF4 favoured", "75 to 550 °C": "no growth of HfSi", "575 to 650 °C": "etching"}, "°C": [100, 150, 200, 250, 300, 350, 400], "Hf in a cycle": [0, 0, 0, 0, 0, 0, 0.0075], "Si in a cycle": [0, 0, 0.032, 0.0054, 0.0062, 0.011, 0.055], "Hf from the precursor alone": [0, 0, 0, 0, 0, 0, 0], "still_changing_in_the_last_cycle": "225 to 400 °C", "at_400_°C_where_the_cycles_give_no_growth": {"left_on_each_nm2": {"Si*": 15, "Cl*": 0.052}, "most_limiting_step": "SiF2* → SiF2(g), in the dose and purge of HfF4. Its barrier on the bare face is 1.90 eV. Made ten times faster both ways, it raises the growth a few cycles later from 0.0076 to 0.021, the most of 8 tried that pile up no residue. Over the last 20 of 200 more cycles the mean growth is 0.021 with that haste, and 0.0077 without."}}, "r²SCAN+rVV10": {"outcomes": {"50 to 125 °C": "no growth of HfSi, with solid HfF4 favoured", "150 to 650 °C": "no growth of HfSi"}, "°C": [100, 150, 200, 250, 300, 350, 400], "Hf in a cycle": [0, 0, 0, 0, 0, 0, 0], "Si in a cycle": [0, 0, 0, 0, 0, 0.087, 0.012], "Hf from the precursor alone": [0, 0, 0, 0, 0, 0, 0], "still_changing_in_the_last_cycle": "350 to 475 °C", "at_400_°C_where_the_cycles_give_no_growth": {"left_on_each_nm2": {"Si*": 15, "HfF4*": 1.1, "HfF3*": 0.11, "F*": 0.052}}}, "optB88-vdW": {"outcomes": {"50 to 100 °C": "no growth of HfSi, with solid HfF4 favoured", "125 to 550 °C": "no growth of HfSi", "575 to 625 °C": "etching", "650 °C": "etching; a dose converts or removes nearly all of the main solid within reach, so the amounts may depend on that assumed depth"}, "°C": [100, 150, 200, 250, 300, 350, 400], "Hf in a cycle": [0, 0, 0, 0, 0, 0, 0], "Si in a cycle": [0, 0, 0.0091, 0.049, 0.0089, 0.017, 0], "Hf from the precursor alone": [0, 0, 0, 0, 0, 0, 0], "still_changing_in_the_last_cycle": "250 to 350 °C", "at_400_°C_where_the_cycles_give_no_growth": {"left_on_each_nm2": {"Cl*": 3.4, "Si*": 0.27}, "most_limiting_step": "SiF2* → SiF2(g), in the dose and purge of HfF4. Its barrier on the bare face is 1.88 eV. Made ten times faster both ways, it raises the growth a few cycles later from 0.00073 to 0.0031, the most of 11 tried that pile up no residue. Over the last 20 of 200 more cycles the mean growth is 0.0031 with that haste, and 0.00073 without."}}, "RPBE": {"outcomes": {"50 to 650 °C": "no growth of HfSi"}, "°C": [100, 150, 200, 250, 300, 350, 400], "Hf in a cycle": [0, 0, 0, 0, 0, 0, 0], "Si in a cycle": [0, 0, 0, 0, 0, 0, 0], "Hf from the precursor alone": [0, 0, 0, 0, 0, 0, 0], "at_400_°C_where_the_cycles_give_no_growth": {"left_on_each_nm2": {"Si*": 2.3}, "most_limiting_step": "HfF* → Hf* + F*, in the dose and purge of HfF4. Its barrier on the bare face is 1.61 eV. Made ten times faster both ways, it raises the growth a few cycles later from 7.3e-08 to 7.3e-07, the most of 25 tried that pile up no residue. Over the last 20 of 200 more cycles the mean growth is 7.8e-07 with that haste, and 7.9e-08 without. It makes a bare adatom, which real growth may not need."}}, "rev-vdW-DF2, if every adsorbate crowds every other": {"50 to 100 °C": "no growth of HfSi, with solid HfF4 favoured", "125 to 550 °C": "no growth of HfSi", "575 to 650 °C": "etching"}, "rev-vdW-DF2, if a metal atom can join or leave the film with one halogen, as at a kink": {"50 °C": "no growth of HfSi, with solid HfF4 favoured", "75 to 400 °C": "no growth of HfSi", "425 °C": "no growth of HfSi; a dose converts or removes nearly all of the main solid within reach, so the amounts may depend on that assumed depth", "450 to 650 °C": "etching; a dose converts or removes nearly all of the main solid within reach, so the amounts may depend on that assumed depth"}}, "one_simulated_cycle": {"about": "Cycle 100 of rev-vdW-DF2's simulation at 400 °C, on each nm². Only the largest amounts are given.", "doses": [{"dose": "HfF4", "gases_given_off_less_taken_up": {"HfF4(g)": -0.026, "SiF2(g)": 0.015}, "left_after_its_purge": {"Si*": 15, "Cl*": 0.053}, "change_in_solids": {}}, {"dose": "SiCl4", "gases_given_off_less_taken_up": {"SiCl4(g)": -0.46, "SiCl2(g)": 0.38, "HfF4(g)": 0.013}, "left_after_its_purge": {"Si*": 11, "Cl*": 1.1}, "change_in_solids": {"HfSi2(s)": 3.6, "HfSi(s)": -3.5}}, {"dose": "H2", "gases_given_off_less_taken_up": {"HCl(g)": 1.1, "H2(g)": -0.53, "HfF4(g)": 0.0057}, "left_after_its_purge": {"Si*": 15, "Cl*": 0.052}, "change_in_solids": {"HfSi2(s)": -3.5, "HfSi(s)": 3.5}}]}, "simulated_window_up_to_400_°C": {"rev-vdW-DF2": "none", "r²SCAN+rVV10": "none", "optB88-vdW": "none", "RPBE": "none", "agreement": "No functional has one.", "rev-vdW-DF2, if every adsorbate crowds every other": "none", "rev-vdW-DF2, if the steps whose tops weren't found have no barrier": "none", "rev-vdW-DF2, if a metal atom can join or leave the film with one halogen, as at a kink": "none"}}